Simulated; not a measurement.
{"formula": "TeO2", "space_group": "Pmc2_1", "property": "electronic permittivity and Born charges", "method": {"name": "HSE06 perturbation theory, with the ions held, on the structure from r²SCAN+rVV10", "program": "dft", "known_error": "In our tests of HSE06 on 19 crystals without moments, the electronic permittivity was typically 2% from the measured one, and at worst 35% too low."}, "notes": ["Those differ slightly, which adds to the error of any difference between the runs, and can by itself fail a check.", "The indices and the reflectance, at normal incidence, hold well below the gap and above the vibrations, and the polarisability is by Clausius and Mossotti's relation. A single permittivity is a mean over directions, and the single index and the reflectance follow from the mean electronic permittivity. The principal indices are listed lowest first, and the birefringence is their spread.", "Tensors have x along a and y in the plane of a and b, and a Born tensor is that of the atom at its site's listed position, with a row for each direction of the field. An element's sites are numbered in the structure's order.", "The values leave out spin–orbit coupling.", "The remaining notes are on the crystal's structure and ground state.", "The gap in r²SCAN+rVV10 is typically 20 to 30% too narrow, by our tests."], "caution": "Some of these results are doubtful; see the notes after them.", "values": {"electronic_permittivity": 4.52, "refractive_index": 2.13, "principal_refractive_indices": [2.028, 2.109, 2.234], "birefringence": 0.206, "reflectance_below_the_gap": 0.13, "electronic_polarisability_Å3_per_formula_unit": 5.82, "electronic_permittivity_tensor": [[4.99, 0, 0], [0, 4.45, 0], [0, 0, 4.11]], "born_charges_e": [{"site": "Te1", "mean": 4.47, "tensor": [[4.88, 0, 0], [0, 3.88, 0.16], [0, 1.6, 4.64]]}, {"site": "Te2", "mean": 4.37, "tensor": [[4.91, 0, 0], [0, 5.01, -0.51], [0, -0.06, 3.18]]}, {"site": "O1", "mean": -2.35, "tensor": [[-2.01, 0, 0], [0, -1.19, -0.36], [0, 0.37, -3.86]]}, {"site": "O2", "mean": -2.29, "tensor": [[-2.02, 0, 0], [0, -3.8, 0.68], [0, 0, -1.05]]}, {"site": "O3", "mean": -2.09, "tensor": [[-2.88, -1.24, 0.8], [-0.88, -1.95, 0.27], [0.5, 0.41, -1.46]]}]}, "measured": ["Measured on TeO2 (alpha, tetragonal paratellurite, P41212): electronic permittivity 5.38 (single crystal, along c, 300 K, FT-IR reflectance).", "Measured on TeO2 (P41212): refractive index 2.26 (at 633 nm).", "Measured on TeO2 (paratellurite, P41212): refractive index 2.41 (single crystal).", "Measured on TeO2 (tellurite, Pbca): size of the birefringence 0.35 (single crystal, at 671 nm)."], "structure": {"cell": {"a": 5.342, "b": 4.349, "c": 7.773}, "sites": [["Te", "2a", 0, 0.1172, 0], ["Te", "2b", 0.5, 0.2818, 0.3622], ["O", "2a", 0, 0.2174, 0.2323], ["O", "2b", 0.5, 0.3068, 0.921], ["O", "4c", 0.2494, 0.2017, 0.5375]], "relaxed_in": "r²SCAN+rVV10", "starting_structure": "a calculated one from the Alexandria database"}, "ground_state": {"method": "r²SCAN+rVV10", "program": "dft", "energy_above_hull_meV_per_atom": 41, "magnetic_order": "none"}, "notes_on_the_results": {"notes": ["The field's k-mesh was a little too coarse. So HSE06's response is corrected by two thirds of the change that r²SCAN shows from that mesh to a converged one, since HSE06's electronic permittivity changed by about that share in our tests. Uncorrected, the mean electronic permittivity is 4.47.", "The structure's stability wasn't tested in HSE06. In r²SCAN+rVV10 a vibration at Γ is imaginary, at 45i cm⁻¹.", "The remaining notes are on the crystal's structure and ground state.", "The crystal lies 41 meV per atom above another structure of this formula, a measured one (COD 1530871) in space group P4_32_12, whose strongest bonds, judged by their lengths, form a three-dimensional network."]}, "run_times": {"this_property": ["HSE06 single point (12 atoms, 18 k-points): 14 s on 16 vCPUs (AMD EPYC).", "HSE06 DFPT permittivity and Born charges with their ground state (12 atoms, 18 k-points): 5.8 min on 16 vCPUs (AMD EPYC).", "r²SCAN DFPT permittivity and Born charges with their ground state (12 atoms, 18 k-points): 63 s on 4 vCPUs (AMD EPYC).", "r²SCAN DFPT permittivity and Born charges with their ground state (12 atoms, 48 k-points, further k-points of its own for the field's response): 22 s on 16 vCPUs (AMD EPYC).", "Together these used 1.8 vCPU-hours."]}}